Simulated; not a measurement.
{"formula": "(NH4)4Rh(NO3)Cl6", "space_group": "R32", "property": "electric field gradients and quadrupole couplings", "method": {"name": "r²SCAN+rVV10", "program": "dft", "known_error": "In our tests on 74 crystals, 83 quadrupole couplings of various elements lay typically 10% from the measured ones, and within 25% four times in five, though small ones can be far off."}, "notes": ["The gradients are for atoms at rest. Vzz is the tensor's principal value of largest size. A coupling is the size of eQVzz/h, for the isotope's tabulated quadrupole moment Q (Stone, IAEA, INDC(NDS)-0833, 2021). A site's number counts its element's sites in the structure's order.", "Our tests had no ²H, and no ¹⁴N in a molecule. Where water or a CH₃, NH₃ or NH₄ group turns, a measured coupling is an average, and can be far smaller.", "The remaining notes are on the crystal's structure and ground state.", "In a crystal of molecules, the gap in r²SCAN+rVV10 was typically 35 to 45% narrower than by G₀W₀ in our tests."], "caution": "Some of these results are doubtful; see the notes after them.", "structure": {"cell": {"a": 6.821, "c": 24.566}, "sites": [["Rh", "3a", 0, 0, 0], ["O", "9e", 0.8163, 0, 0.5], ["N", "3b", 0, 0, 0.5], ["N", "6c", 0, 0, 0.1674], ["N", "6c", 0, 0, 0.379], ["H", "6c", 0, 0, 0.1256], ["H", "6c", 0, 0, 0.3372], ["H", "18f", 0.0015, 0.1445, 0.3916], ["H", "18f", 0.091, 0.1646, 0.1805], ["Cl", "18f", 0.0132, 0.4995, 0.6094]], "relaxed_in": "r²SCAN+rVV10", "starting_structure": "a measured one from the Crystallography Open Database"}, "values": {"sites": {"Rh": {"Vzz_1e21_V_per_m2": 1.34, "asymmetry": 0.0}, "O": {"Vzz_1e21_V_per_m2": 21.6, "asymmetry": 0.82, "isotope": "17O", "quadrupole_coupling_size_MHz": 13.4, "highest_NQR_line_MHz": 3.65}, "N1": {"Vzz_1e21_V_per_m2": -0.53, "asymmetry": 0.0, "isotope": "14N", "quadrupole_coupling_size_MHz": 0.262, "highest_NQR_line_MHz": 0.197}, "N2": {"Vzz_1e21_V_per_m2": -0.33, "asymmetry": 0.0, "isotope": "14N", "quadrupole_coupling_size_MHz": 0.165, "highest_NQR_line_MHz": 0.124}, "N3": {"Vzz_1e21_V_per_m2": -0.46, "asymmetry": 0.0, "isotope": "14N", "quadrupole_coupling_size_MHz": 0.226, "highest_NQR_line_MHz": 0.169}, "H1": {"Vzz_1e21_V_per_m2": 3.05, "asymmetry": 0.0, "isotope": "2H", "quadrupole_coupling_size_MHz": 0.211, "highest_NQR_line_MHz": 0.158}, "H2": {"Vzz_1e21_V_per_m2": 3.04, "asymmetry": 0.0, "isotope": "2H", "quadrupole_coupling_size_MHz": 0.21, "highest_NQR_line_MHz": 0.158}, "H3": {"Vzz_1e21_V_per_m2": 2.98, "asymmetry": 0.01, "isotope": "2H", "quadrupole_coupling_size_MHz": 0.206, "highest_NQR_line_MHz": 0.155}, "H4": {"Vzz_1e21_V_per_m2": 3.01, "asymmetry": 0.03, "isotope": "2H", "quadrupole_coupling_size_MHz": 0.208, "highest_NQR_line_MHz": 0.157}, "Cl": {"Vzz_1e21_V_per_m2": 18.1, "asymmetry": 0.08, "Vzz_axis": "towards a neighbouring Rh", "isotope": "35Cl", "quadrupole_coupling_size_MHz": 35.8, "highest_NQR_line_MHz": 17.9}}}, "ground_state": {"method": "r²SCAN+rVV10", "program": "dft", "energy_above_hull_meV_per_atom": 97, "magnetic_order": "none"}, "notes_on_the_results": {"notes": ["Among the atoms of Cl, Vzz lies along 6 different directions.", "By Löwdin's projections, Cl's p orbital along the axis of Vzz holds 1.64 electrons, and the two across it 1.94 each on average. These counts move charge from anions to cations, so they compare only between sites with like neighbours, and to about 0.03 electron. In our tests such counts followed large changes of a gradient, but not always those of about 10%.", "Where the asymmetry is near 1, Vzz's sign and axis say little."]}, "run_times": {"this_property": ["r²SCAN+rVV10 single point with electric field gradients (31 atoms, 196 k-points): 10 s on 16 vCPUs (AMD EPYC).", "r²SCAN+rVV10 single point (31 atoms, 196 k-points): 25 s on 16 vCPUs (Intel Xeon).", "Together these used 9.3 vCPU-minutes."]}}